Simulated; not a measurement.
{"formula": "Rb3Mg2SnF9", "space_group": "P-3m1", "property": "band gap", "method": {"name": "HSE06, without phonons or spin–orbit coupling, but for the values that name the coupling", "program": "dft"}, "notes": ["The change that spin–orbit coupling makes to the gap is from HSE06 made self-consistent with it."], "structure": {"cell": {"a": 5.977, "c": 7.47}, "sites": [["Rb", "1a", 0, 0, 0], ["Rb", "2d", "1/3", "2/3", 0.3269], ["Mg", "2d", "1/3", "2/3", 0.8531], ["Sn", "1b", 0, 0, 0.5], ["F", "3e", 0.5, 0, 0], ["F", "6i", 0.1793, 0.8207, 0.6934]], "relaxed_in": "r²SCAN", "starting_structure": "a calculated one from the Alexandria database"}, "values": {"band_gap_eV": 5.59, "gap_type": "indirect", "valence_top_at": "K", "conduction_bottom_at": "M", "least_direct_gap_eV": 5.65, "least_direct_gap_at": "M", "band_gap_with_spin_orbit_eV": 5.46, "least_direct_gap_with_spin_orbit_eV": 5.59}, "ground_state": {"method": "r²SCAN", "program": "dft", "energy_above_hull_meV_per_atom": 59, "band_gap_eV": 4.79, "band_gap_with_spin_orbit_eV": 4.65, "magnetic_order": "none"}, "notes_on_the_results": {"on_the_method": {"known_error": "In our tests on ten ionic halides to which it gave 4 to 6 eV, HSE06 was 1.1 to 2.6 eV narrower than the measured band gap."}}, "run_times": {"this_property": ["HSE06 single point with band energies, 2 runs (15 atoms): 18 s (36 k-points, bands at 3 k-points) and 36 s (18 k-points, bands at 1 k-point) on 16 vCPUs (Intel Xeon).", "HSE06+SOC single point with band energies (15 atoms, 18 k-points, bands at 1 k-point): 68 s on 16 vCPUs (Intel Xeon).", "Together these used 33 vCPU-minutes."]}}